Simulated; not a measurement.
{"formula": "C17H18N2O2", "space_group": "P-1", "property": "electric field gradients and quadrupole couplings", "method": {"name": "r²SCAN+rVV10", "program": "dft", "known_error": "In our tests on 74 crystals, 83 quadrupole couplings of various elements lay typically 10% from the measured ones, and within 25% four times in five, though small ones can be far off."}, "notes": ["The gradients are for atoms at rest. Vzz is the tensor's principal value of largest size. A coupling is the size of eQVzz/h, for the isotope's tabulated quadrupole moment Q (Stone, IAEA, INDC(NDS)-0833, 2021). A site's number counts its element's sites in the structure's order.", "Our tests had no ²H, and no ¹⁴N in a molecule. Where water or a CH₃, NH₃ or NH₄ group turns, a measured coupling is an average, and can be far smaller.", "The remaining notes are on the crystal's structure and ground state.", "In a crystal of molecules, the gap in r²SCAN+rVV10 was typically 35 to 45% narrower than by G₀W₀ in our tests."], "caution": "Some of these results are doubtful; see the notes after them.", "structure": {"cell": {"a": 6.277, "b": 9.825, "c": 12.205, "alpha": 111.12, "beta": 95.42, "gamma": 97.92}, "sites": [["C", "2i", -0.0182, 0.0054, 0.3323], ["C", "2i", 0.0584, 0.8737, 0.2778], ["C", "2i", 0.0833, 0.1372, 0.3254], ["C", "2i", 0.127, 0.2089, 0.0084], ["C", "2i", 0.2368, 0.3616, 0.019], ["C", "2i", 0.2358, 0.8755, 0.2189], ["C", "2i", 0.3021, 0.1214, 0.6074], ["C", "2i", 0.2608, 0.1376, 0.2664], ["C", "2i", 0.2708, 0.5147, 0.2366], ["C", "2i", 0.3144, 0.5373, 0.7189], ["C", "2i", 0.2667, 0.6549, 0.4539], ["C", "2i", 0.3413, 0.0071, 0.2126], ["C", "2i", 0.3682, 0.4346, 0.142], ["C", "2i", 0.4149, 0.459, 0.6249], ["C", "2i", 0.3765, 0.5692, 0.354], ["C", "2i", 0.4209, 0.5901, 0.8354], ["C", "2i", 0.4729, 0.9891, 0.8489], ["H", "2i", -0.0218, 0.77, 0.2799], ["H", "2i", 0.0183, 0.2374, 0.3654], ["H", "2i", 0.1071, 0.4217, 0.0092], ["H", "2i", 0.1531, 0.5602, 0.7016], ["H", "2i", 0.1514, -0.0117, 0.9504], ["H", "2i", 0.107, 0.5334, 0.218], ["H", "2i", 0.1956, 0.1722, 0.5641], ["H", "2i", 0.1318, 0.5823, 0.4677], ["H", "2i", 0.1979, 0.7418, 0.4353], ["H", "2i", 0.331, 0.418, 0.5341], ["H", "2i", 0.2937, 0.7733, 0.1756], ["H", "2i", 0.3675, 0.1984, 0.6983], ["H", "2i", 0.3387, 0.3538, 0.9504], ["H", "2i", 0.3377, 0.2402, 0.2608], ["H", "2i", 0.3432, 0.6541, 0.9078], ["H", "2i", 0.4353, 0.0937, 0.5575], ["H", "2i", 0.3979, 0.8818, 0.8492], ["H", "2i", 0.379, 0.7073, 0.5375], ["O", "2i", 0.0381, 0.8073, 0.9463], ["O", "2i", 0.1886, 0.9854, 0.6071], ["N", "2i", 0.2221, 0.0923, 0.9545], ["N", "2i", 0.399, 0.108, 0.9007]], "relaxed_in": "r²SCAN+rVV10", "starting_structure": "a measured one from the Crystallography Open Database"}, "values": {"sites": {"C1": {"Vzz_1e21_V_per_m2": -3.55, "asymmetry": 0.04}, "C2": {"Vzz_1e21_V_per_m2": 1.91, "asymmetry": 0.34}, "C3": {"Vzz_1e21_V_per_m2": 1.88, "asymmetry": 0.43}, "C4": {"Vzz_1e21_V_per_m2": 3.43, "asymmetry": 0.52}, "C5": {"Vzz_1e21_V_per_m2": -1.22, "asymmetry": 0.36}, "C6": {"Vzz_1e21_V_per_m2": 3.09, "asymmetry": 0.02}, "C7": {"Vzz_1e21_V_per_m2": 4.47, "asymmetry": 0.04}, "C8": {"Vzz_1e21_V_per_m2": 3.16, "asymmetry": 0.08}, "C9": {"Vzz_1e21_V_per_m2": 2.43, "asymmetry": 0.29}, "C10": {"Vzz_1e21_V_per_m2": 2.97, "asymmetry": 0.17}, "C11": {"Vzz_1e21_V_per_m2": 0.71, "asymmetry": 0.9}, "C12": {"Vzz_1e21_V_per_m2": 2.03, "asymmetry": 0.43}, "C13": {"Vzz_1e21_V_per_m2": 2.72, "asymmetry": 0.56}, "C14": {"Vzz_1e21_V_per_m2": 2.54, "asymmetry": 0.24}, "C15": {"Vzz_1e21_V_per_m2": 3.04, "asymmetry": 0.29}, "C16": {"Vzz_1e21_V_per_m2": 2.82, "asymmetry": 0.07}, "C17": {"Vzz_1e21_V_per_m2": 2.47, "asymmetry": 0.41}, "H1": {"Vzz_1e21_V_per_m2": 2.92, "asymmetry": 0.09, "isotope": "2H", "quadrupole_coupling_size_MHz": 0.202, "highest_NQR_line_MHz": 0.156}, "H2": {"Vzz_1e21_V_per_m2": 2.93, "asymmetry": 0.07, "isotope": "2H", "quadrupole_coupling_size_MHz": 0.202, "highest_NQR_line_MHz": 0.155}, "H3": {"Vzz_1e21_V_per_m2": 2.81, "asymmetry": 0.02, "isotope": "2H", "quadrupole_coupling_size_MHz": 0.194, "highest_NQR_line_MHz": 0.146}, "H4": {"Vzz_1e21_V_per_m2": 2.89, "asymmetry": 0.05, "isotope": "2H", "quadrupole_coupling_size_MHz": 0.2, "highest_NQR_line_MHz": 0.152}, "H5": {"Vzz_1e21_V_per_m2": 2.49, "asymmetry": 0.25, "isotope": "2H", "quadrupole_coupling_size_MHz": 0.172, "highest_NQR_line_MHz": 0.14}, "H6": {"Vzz_1e21_V_per_m2": 2.86, "asymmetry": 0.08, "isotope": "2H", "quadrupole_coupling_size_MHz": 0.197, "highest_NQR_line_MHz": 0.152}, "H7": {"Vzz_1e21_V_per_m2": 2.71, "asymmetry": 0.08, "isotope": "2H", "quadrupole_coupling_size_MHz": 0.187, "highest_NQR_line_MHz": 0.144}, "H8": {"Vzz_1e21_V_per_m2": 2.8, "asymmetry": 0.03, "isotope": "2H", "quadrupole_coupling_size_MHz": 0.194, "highest_NQR_line_MHz": 0.147}, "H9": {"Vzz_1e21_V_per_m2": 2.78, "asymmetry": 0.02, "isotope": "2H", "quadrupole_coupling_size_MHz": 0.192, "highest_NQR_line_MHz": 0.145}, "H10": {"Vzz_1e21_V_per_m2": 2.88, "asymmetry": 0.07, "isotope": "2H", "quadrupole_coupling_size_MHz": 0.199, "highest_NQR_line_MHz": 0.153}, "H11": {"Vzz_1e21_V_per_m2": 2.86, "asymmetry": 0.04, "isotope": "2H", "quadrupole_coupling_size_MHz": 0.198, "highest_NQR_line_MHz": 0.151}, "H12": {"Vzz_1e21_V_per_m2": 2.68, "asymmetry": 0.07, "isotope": "2H", "quadrupole_coupling_size_MHz": 0.185, "highest_NQR_line_MHz": 0.142}, "H13": {"Vzz_1e21_V_per_m2": 2.76, "asymmetry": 0.03, "isotope": "2H", "quadrupole_coupling_size_MHz": 0.191, "highest_NQR_line_MHz": 0.144}, "H14": {"Vzz_1e21_V_per_m2": 2.83, "asymmetry": 0.06, "isotope": "2H", "quadrupole_coupling_size_MHz": 0.196, "highest_NQR_line_MHz": 0.15}, "H15": {"Vzz_1e21_V_per_m2": 2.77, "asymmetry": 0.05, "isotope": "2H", "quadrupole_coupling_size_MHz": 0.192, "highest_NQR_line_MHz": 0.146}, "H16": {"Vzz_1e21_V_per_m2": 2.81, "asymmetry": 0.1, "isotope": "2H", "quadrupole_coupling_size_MHz": 0.194, "highest_NQR_line_MHz": 0.15}, "H17": {"Vzz_1e21_V_per_m2": 2.63, "asymmetry": 0.09, "isotope": "2H", "quadrupole_coupling_size_MHz": 0.182, "highest_NQR_line_MHz": 0.14}, "H18": {"Vzz_1e21_V_per_m2": 2.79, "asymmetry": 0.04, "isotope": "2H", "quadrupole_coupling_size_MHz": 0.193, "highest_NQR_line_MHz": 0.146}, "O1": {"Vzz_1e21_V_per_m2": -13.2, "asymmetry": 0.46, "isotope": "17O", "quadrupole_coupling_size_MHz": 8.16, "highest_NQR_line_MHz": 2.36}, "O2": {"Vzz_1e21_V_per_m2": 17.0, "asymmetry": 0.67, "isotope": "17O", "quadrupole_coupling_size_MHz": 10.5, "highest_NQR_line_MHz": 2.94}, "N1": {"Vzz_1e21_V_per_m2": -7.65, "asymmetry": 0.77, "Vzz_axis": "at 88° to the line to its nearest atom, an H", "isotope": "14N", "quadrupole_coupling_size_MHz": 3.78, "highest_NQR_line_MHz": 3.56}, "N2": {"Vzz_1e21_V_per_m2": -10.5, "asymmetry": 0.43, "Vzz_axis": "at 42° to its shortest bond (to C)", "isotope": "14N", "quadrupole_coupling_size_MHz": 5.19, "highest_NQR_line_MHz": 4.45}}}, "ground_state": {"method": "r²SCAN+rVV10", "program": "dft", "energy_above_hull_meV_per_atom": 191, "magnetic_order": "none"}, "notes_on_the_results": {"notes": ["By Löwdin's projections, N1's p orbital along the axis of Vzz holds 1.55 electrons, and the two across it 1.19 each on average; N2's p orbital along the axis of Vzz holds 1.57 electrons, and the two across it 1.10 each on average. These counts move charge from anions to cations, so they compare only between sites with like neighbours, and to about 0.03 electron. In our tests such counts followed large changes of a gradient, but not always those of about 10%.", "Where the asymmetry is near 1, Vzz's sign and axis say little.", "The remaining notes are on the crystal's structure and ground state.", "The crystal's relaxation moved far from the starting structure.", "Its volume ends 7% smaller than in the measured structure from which it began. The calculation leaves out thermal and zero-point expansion."]}, "run_times": {"this_property": ["r²SCAN+rVV10 single point with electric field gradients (78 atoms, 72 k-points): 35 s on 16 vCPUs (Intel Xeon).", "r²SCAN+rVV10 single point (78 atoms, 72 k-points): 36 s on 16 vCPUs (AMD EPYC).", "Together these used 19 vCPU-minutes."]}}